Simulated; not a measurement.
{"formula": "FeGe(OH)6", "space_group": "P-1", "property": "the elastic constants, and the bulk, shear and Young's moduli", "method": {"name": "small strains, starting from the crystal as relaxed in PBEsol", "program": "our DFT code", "run_in": "PBEsol", "as_run": ["Our DFT code strained the relaxed crystal, in PBEsol."], "by_quantity": ["elastic constant C₁₁, elastic constant C₁₂, elastic constant C₁₃, elastic constant C₃₃, elastic constant C₄₄, elastic constant C₆₆: PBEsol; in the model cell's axes, which needn't be the real crystal's"], "in_general": "The cell is strained slightly along each independent direction, its atoms are relaxed, and the elastic constants are read from the stresses, in the ground state's own method and magnetic order. The moduli are Hill's means for a dense polycrystal at 0 K. They say how a perfect crystal gives at first, and nothing of when it yields or breaks. Our DFT code, VASP or ABINIT gives the forces and stresses, and our own scripts fit the constants to them. Outside our DFT code they also relax the atoms, and they correct VASP's stress for its cutoff.", "caveats": ["The ground state's runs didn't search the filling of the open d or f shell, so a state of lower energy, perhaps with a gap, may have been missed.", "The real crystal is in P4₂/n, with its H disordered. This is an ordered model of it."]}, "notes": ["Our DFT code strained the relaxed crystal, in PBEsol."], "values": {"bulk_modulus_in_GPa": 94, "shear_modulus_in_GPa": 55, "Young's_modulus_in_GPa": 139}, "structure": {"cell": {"a": 7.372, "b": 7.454, "c": 7.474, "alpha": 90.13, "beta": 90.25, "gamma": 90.22}, "sites": [["Fe", "1a", 0, 0, 0], ["Fe", "1e", 0.5, 0.5, 0], ["Fe", "1f", 0.5, 0, 0.5], ["Fe", "1g", 0, 0.5, 0.5], ["Ge", "1b", 0, 0, 0.5], ["Ge", "1c", 0, 0.5, 0], ["Ge", "1d", 0.5, 0, 0], ["Ge", "1h", 0.5, 0.5, 0.5], ["O", "2i", 0.0615, 0.4247, 0.7651], ["O", "2i", 0.0754, 0.0769, 0.7329], ["O", "2i", 0.0892, 0.7365, 0.9381], ["O", "2i", 0.0902, 0.7644, 0.5548], ["O", "2i", 0.2346, 0.0692, 0.4163], ["O", "2i", 0.2374, 0.4306, 0.0789], ["O", "2i", 0.2628, 0.083, 0.0648], ["O", "2i", 0.2646, 0.4196, 0.4265], ["O", "2i", 0.4098, 0.5557, 0.735], ["O", "2i", 0.4128, 0.9409, 0.763], ["O", "2i", 0.4267, 0.7663, 0.0748], ["O", "2i", 0.4349, 0.736, 0.4278], ["H", "2i", 0.0687, 0.2881, 0.7569], ["H", "2i", 0.0989, 0.7402, 0.8047], ["H", "2i", 0.204, 0.0323, 0.743], ["H", "2i", 0.2178, 0.7603, 0.5079], ["H", "2i", 0.2405, 0.0619, 0.281], ["H", "2i", 0.2421, 0.4361, 0.2152], ["H", "2i", 0.258, 0.22, 0.0607], ["H", "2i", 0.2592, 0.284, 0.4346], ["H", "2i", 0.2827, 0.5077, 0.7377], ["H", "2i", 0.2962, 0.756, 0.0326], ["H", "2i", 0.4014, 0.8072, 0.7589], ["H", "2i", 0.4304, 0.7404, 0.293]], "relaxed_in": "PBEsol", "starting_structure": "one from the Crystallography Open Database (Ross et al., American Mineralogist, 1988), to which we added H by geometry"}, "notes_on_the_results": {"notes": ["Elastic constants in GPa (atoms relaxed under strains of about 2%, x along a and y in the plane of a and b): C₁₁ = 177, C₁₂ = 45.8, C₁₃ = 49.0, C₂₂ = 201, C₂₃ = 42.6, C₃₃ = 191, C₄₄ = 42.3, C₅₅ = 49.9, C₆₆ = 47.8, C₁₄ = −0.1, C₁₅ = −1.6, C₁₆ = −2.3, C₂₄ = 6.4, C₂₅ = 0.4, C₂₆ = 0.5, C₃₄ = −3.9, C₃₅ = 0.1, C₃₆ = 3.1, C₄₅ = 0.7, C₄₆ = 0.4, C₅₆ = −0.3.", "A polycrystal, by Hill's mean: bulk modulus 93.7 GPa, shear modulus 55.3 GPa, Young's modulus 139 GPa, Poisson's ratio 0.25."]}, "run_times": {"this_calculation": ["Our DFT code, PBEsol relaxation in a fixed cell for the elastic constants, 13 runs (56 atoms, 6×6×6 k-mesh, spin-polarised): from 18 min (4 steps) to 50 min (8 steps) on 16 vCPUs, summing to 7.2 h."]}}